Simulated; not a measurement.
{"material": "amorphous SiO₂/largely crystalline HfO₂ with an oxide layer of 50% Mg and 50% Sm", "family": "dipole layers between amorphous silica and largely crystalline hafnia", "design": {"dopant": "Mg", "codopant": "Sm", "share": 50}, "added_cations_1e14_per_cm2": {"Mg": 3.63, "Sm": 3.63}, "method": "Learned potentials made this structure. NEP89 quenched the two films, and PET-MAD relaxed them, and then, with every mass set to 25 u, melted the middle of the stack at 5000 K, held it at 3200 K for 4.5 ps, cooled it to 1400 K in 9 ps and then to 100 K, and relaxed it. r²SCAN in our DFT code at 500 eV (PAW, Γ point, dipole correction) then relaxed it for up to 12 steps, towards 0.12 eV/Å. Atoms tagged 0 stayed where the potentials put them, and those tagged 2 moved as one body. The undoped stacks' and crystalline oxides' values were calculated beforehand in our DFT code, with the same PAW files. A threshold shift is the vacuum step of a blank, which is the same stack with a layer of HfO₂, less this stack's. The learned potential is poor for open 4f shells, so it melted Y in place of Sm, and only the DFT relaxation tells the two apart. There Sm is trivalent, with its 4f electrons held in the core, so their levels are left out of the gap.", "check_against_measurements": "This method missed its check: for six elements, differences between mean shifts were 0.32 V off, where 0.25 was allowed and predicting no change gives 0.44. That supports a large change's direction, and not its size. The other quantities are unchecked. No measured shift was compared for Sm.", "limits": "There is no silicon channel, gate metal or fixed charge, and the layer was put at the interface by hand. The potentials have no explicit long-range electrostatics. PET-MAD's energies favour large dipoles more than r²SCAN's do, so it probably exaggerates differences between layers. The slab's free faces can set its gap. The melt's height is fixed by an assumed volume for each oxide, which the added thickness mostly repeats.", "note": "This is one small glass. Its step scatters from glass to glass by 0.6 to 1.2 V, depending on the layer, so only the mean of many is a prediction. A state's shares are as our DFT code divides it among the atoms, and another division would give other shares.", "caution": "Some of these results are doubtful; see the notes after them.", "zero_of_the_shifts": "The blank only adds HfO₂ to HfO₂, which should shift nothing, yet its vacuum step lies 0.26 ± 0.05 V from that of the stack with no layer, for an unknown cause. So the zero of these shifts is unsure by about that much, and those from the blank were mostly more negative than the measured ones.", "threshold_shift_of_all_cells_V": {"mean": -0.436, "standard_error": 0.072, "cells": 128, "mean_from_the_stack_with_no_layer": -0.172}, "r2SCAN": {"vacuum_step_hafnia_less_silica_eV": -0.945, "slab_gap_eV": 3.832, "highest_filled_state_shares": {"O": 0.95, "Si": 0.02, "Hf": 0.0, "Mg": 0.01, "Sm": 0.01}, "lowest_empty_state_shares": {"O": 0.48, "Si": 0.01, "Hf": 0.47, "Mg": 0.01, "Sm": 0.03}, "threshold_shift_V": -0.884, "largest_force_left_eV_per_angstrom": 0.109, "dopants": {"Mg": {"effective_coordination_number": 4.36, "oxygen_bond_angstrom": 2.043, "share_of_its_oxygens_on_Si": 0.39, "share_of_its_oxygens_on_Hf": 0.83}, "Sm": {"effective_coordination_number": 5.3, "oxygen_bond_angstrom": 2.331, "share_of_its_oxygens_on_Si": 0.53, "share_of_its_oxygens_on_Hf": 0.63}}, "Si_O_Si_bridges": 41, "oxygens_on_one_Si": 14, "O_O_bonds": 0}, "structure_from_the_learned_potentials": {"cell_angstrom": [10.5, 10.5, 29.0], "elements": "O O Si O O Si O O O O Si Si O Si O O Si Si Si O Si O O O Si Si O O O O Si Si O O O O Si O O O O O Si O Si Si O Si O O O O Si O O O O O O O O Si O Si Si Si O O Si O O O O O Hf O O O O O O Hf Hf Hf Hf O Hf Hf O O O O O O O Hf O Hf O O O O O O Hf O Hf Hf O O Hf O Hf O O O O O Hf Hf Hf O O Hf O O O Hf O O O Hf Hf O O Hf O O O O Hf Hf O O Mg Mg O Sm Mg O Sm Mg O O O Sm Sm O O O O O", "tags": "100111001101111001110010100101000110100000010100001100010110011111110101211221212111122111112222212112211222112221221111111122221112212212112222111111111111111111", "positions_angstrom": [[0.092, 6.342, 12.299], [4.109, 6.675, 7.624], [1.584, 4.051, 8.148], [0.547, 2.305, 10.894], [5.149, 6.607, 11.346], [1.939, 3.127, 10.792], [2.352, 7.379, 5.871], [8.678, 5.124, 7.765], [3.055, 2.187, 10.125], [8.824, 3.345, 9.861], [1.629, 8.667, 6.592], [5.337, 7.717, 12.486], [4.091, 4.209, 14.069], [1.427, 8.952, 9.732], [9.225, 9.29, 12.293], [1.655, 8.47, 8.218], [7.398, 9.168, 8.681], [1.888, 9.679, 14.109], [9.248, 10.005, 10.876], [9.252, 3.385, 12.505], [3.836, 0.393, 6.449], [2.869, 3.189, 7.68], [1.436, 8.283, 13.449], [0.127, 3.354, 7.983], [1.462, 7.12, 12.296], [7.943, 5.652, 6.401], [7.91, 9.407, 5.581], [10.46, 9.653, 9.912], [6.96, 10.434, 7.76], [1.714, 7.815, 10.832], [5.672, 6.67, 8.044], [6.789, 10.482, 6.14], [5.194, 10.15, 5.899], [2.409, 10.187, 9.929], [2.52, 0.205, 12.96], [5.534, 3.272, 6.806], [2.595, 4.619, 13.474], [0.074, 8.82, 6.104], [6.182, 8.06, 8.74], [6.534, 6.389, 6.713], [7.602, 4.289, 5.528], [2.514, 9.981, 6.197], [3.943, 3.288, 6.45], [4.601, 0.37, 10.847], [9.007, 8.393, 6.306], [4.048, 10.463, 12.364], [3.984, 0.674, 8.055], [2.973, 6.073, 6.618], [8.116, 2.613, 7.431], [3.692, 1.853, 5.696], [7.146, 2.588, 13.928], [1.738, 4.347, 9.751], [9.042, 3.619, 8.279], [3.614, 4.779, 5.796], [7.008, 1.477, 5.495], [2.633, 6.1, 12.81], [8.846, 6.849, 5.754], [7.634, 5.997, 11.025], [8.055, 5.171, 14.061], [8.65, 8.45, 7.905], [5.913, 5.393, 9.012], [3.557, 0.748, 9.628], [8.858, 1.082, 11.306], [9.488, 2.604, 11.125], [8.446, 3.625, 13.889], [6.166, 5.416, 10.701], [1.621, 4.443, 14.799], [5.814, 4.015, 11.394], [7.038, 2.917, 6.265], [7.835, 9.662, 10.129], [1.665, 5.462, 7.369], [5.087, 0.821, 13.3], [0.524, 6.011, 23.498], [5.752, 6.298, 16.403], [3.58, 4.166, 16.103], [8.164, 7.752, 21.49], [5.444, 0.757, 21.685], [8.023, 0.09, 14.869], [8.209, 2.501, 23.444], [2.996, 6.278, 15.97], [0.519, 2.511, 23.504], [2.705, 0.621, 19.356], [4.322, 7.756, 15.683], [7.775, 1.751, 15.993], [5.723, 6.163, 18.38], [0.517, 9.514, 23.505], [6.917, 4.252, 23.071], [5.545, 9.406, 18.236], [4.128, 6.003, 19.768], [4.164, 9.469, 19.855], [1.451, 6.709, 18.691], [6.728, 8.539, 12.464], [8.164, 4.25, 21.486], [8.209, 9.497, 23.45], [5.444, 4.257, 21.681], [1.666, 7.762, 23.076], [0.194, 0.759, 21.688], [2.955, 7.759, 19.422], [2.914, 7.768, 21.489], [4.028, 2.395, 19.768], [9.237, 2.948, 15.204], [8.164, 0.749, 21.492], [5.444, 7.76, 21.683], [6.568, 0.503, 19.018], [5.519, 2.229, 18.244], [0.192, 7.762, 21.689], [4.328, 2.508, 21.971], [6.915, 7.752, 23.074], [3.108, 9.436, 15.179], [1.302, 1.513, 18.417], [1.664, 0.762, 23.079], [8.214, 5.996, 23.445], [9.58, 2.506, 21.973], [7.076, 4.939, 18.923], [5.768, 2.505, 23.498], [2.96, 9.513, 23.449], [9.972, 4.408, 17.443], [9.447, 2.499, 19.855], [8.89, 4.325, 19.095], [10.333, 7.931, 19.152], [9.423, 9.33, 15.724], [9.386, 9.598, 19.789], [5.354, 7.127, 14.03], [8.54, 0.835, 19.196], [2.915, 4.26, 21.485], [2.965, 6.012, 23.44], [2.962, 2.515, 23.447], [9.582, 6.006, 21.972], [4.141, 0.629, 17.874], [2.963, 2.276, 15.9], [4.126, 7.864, 17.811], [9.578, 9.509, 21.976], [6.913, 0.752, 23.076], [7.637, 2.528, 17.968], [5.771, 6.006, 23.495], [4.332, 6.009, 21.967], [6.683, 7.872, 18.669], [0.194, 4.257, 21.687], [2.107, 4.242, 17.542], [8.984, 0.399, 17.183], [1.669, 4.259, 23.074], [4.327, 9.509, 21.974], [5.767, 9.505, 23.502], [2.915, 0.766, 21.492], [3.164, 4.212, 19.344], [4.224, 0.627, 15.78], [5.525, 9.39, 16.247], [8.634, 7.04, 12.544], [5.387, 3.092, 12.993], [10.111, 8.002, 17.185], [0.876, 2.593, 16.635], [7.085, 6.522, 15.062], [4.156, 8.842, 12.448], [1.566, 9.258, 19.355], [8.573, 7.806, 14.836], [7.262, 0.086, 12.895], [0.897, 5.929, 16.647], [2.354, 3.551, 12.28], [9.585, 6.123, 19.794], [0.571, 10.192, 14.943], [4.75, 4.093, 17.791], [5.78, 1.872, 16.262]]}, "structure_after_r2SCAN": {"cell_angstrom": [10.5, 10.5, 29.0], "elements": "O O Si O O Si O O O O Si Si O Si O O Si Si Si O Si O O O Si Si O O O O Si Si O O O O Si O O O O O Si O Si Si O Si O O O O Si O O O O O O O O Si O Si Si Si O O Si O O O O O Hf O O O O O O Hf Hf Hf Hf O Hf Hf O O O O O O O Hf O Hf O O O O O O Hf O Hf Hf O O Hf O Hf O O O O O Hf Hf Hf O O Hf O O O Hf O O O Hf Hf O O Hf O O O O Hf Hf O O Mg Mg O Sm Mg O Sm Mg O O O Sm Sm O O O O O", "tags": "100111001101111001110010100101000110100000010100001100010110011111110101211221212111122111112222212112211222112221221111111122221112212212112222111111111111111111", "positions_angstrom": [[0.206, 6.261, 12.114], [4.109, 6.675, 7.624], [1.584, 4.051, 8.148], [0.632, 2.283, 10.802], [5.143, 6.569, 11.279], [2.013, 3.131, 10.753], [2.352, 7.379, 5.871], [8.678, 5.124, 7.765], [3.178, 2.223, 10.128], [8.848, 3.351, 9.855], [1.629, 8.667, 6.592], [5.376, 7.677, 12.407], [4.154, 4.244, 13.988], [1.458, 8.991, 9.713], [9.291, 9.308, 12.258], [1.655, 8.47, 8.218], [7.398, 9.168, 8.681], [1.885, 9.626, 14.048], [9.295, 10.003, 10.837], [9.366, 3.374, 12.443], [3.836, 0.393, 6.449], [2.869, 3.189, 7.68], [1.4, 8.205, 13.447], [0.127, 3.354, 7.983], [1.533, 7.103, 12.227], [7.943, 5.652, 6.401], [7.91, 9.407, 5.581], [10.457, 9.604, 9.846], [6.96, 10.434, 7.76], [1.824, 7.893, 10.824], [5.672, 6.67, 8.044], [6.789, 10.482, 6.14], [5.194, 10.15, 5.899], [2.348, 10.294, 9.891], [2.466, 0.119, 12.852], [5.534, 3.272, 6.806], [2.66, 4.634, 13.4], [0.074, 8.82, 6.104], [6.182, 8.06, 8.74], [6.534, 6.389, 6.713], [7.602, 4.289, 5.528], [2.514, 9.981, 6.197], [3.943, 3.288, 6.45], [4.608, 0.286, 10.828], [9.007, 8.393, 6.306], [4.018, 10.405, 12.338], [3.984, 0.674, 8.055], [2.973, 6.073, 6.618], [8.116, 2.613, 7.431], [3.692, 1.853, 5.696], [7.182, 2.559, 13.768], [1.782, 4.361, 9.738], [9.042, 3.619, 8.279], [3.614, 4.779, 5.796], [7.008, 1.477, 5.495], [2.724, 6.112, 12.732], [8.846, 6.849, 5.754], [7.626, 5.874, 10.987], [8.109, 5.116, 14.003], [8.65, 8.45, 7.905], [5.913, 5.393, 9.012], [3.584, 0.758, 9.623], [8.941, 1.088, 11.219], [9.582, 2.594, 11.065], [8.488, 3.578, 13.784], [6.141, 5.354, 10.672], [1.662, 4.438, 14.687], [5.755, 3.947, 11.321], [7.038, 2.917, 6.265], [7.856, 9.674, 10.122], [1.665, 5.462, 7.369], [4.991, 0.803, 13.306], [0.612, 6.005, 23.343], [5.778, 6.239, 16.28], [3.653, 4.198, 16.024], [8.252, 7.746, 21.334], [5.532, 0.751, 21.529], [8.052, 0.065, 14.759], [8.297, 2.495, 23.289], [3.062, 6.281, 15.818], [0.607, 2.505, 23.348], [2.798, 0.6, 19.211], [4.384, 7.739, 15.551], [7.836, 1.718, 15.899], [5.796, 6.155, 18.253], [0.605, 9.508, 23.35], [7.004, 4.246, 22.916], [5.62, 9.394, 18.076], [4.21, 6.0, 19.627], [4.263, 9.45, 19.704], [1.523, 6.72, 18.558], [6.749, 8.51, 12.316], [8.252, 4.244, 21.331], [8.297, 9.492, 23.295], [5.532, 4.251, 21.526], [1.754, 7.756, 22.92], [0.282, 0.753, 21.532], [3.035, 7.752, 19.268], [3.002, 7.762, 21.334], [4.117, 2.38, 19.626], [9.279, 2.891, 15.075], [8.252, 0.743, 21.336], [5.532, 7.754, 21.528], [6.639, 0.477, 18.866], [5.586, 2.206, 18.097], [0.28, 7.756, 21.534], [4.416, 2.502, 21.815], [7.003, 7.747, 22.919], [3.128, 9.409, 15.086], [1.39, 1.495, 18.31], [1.752, 0.756, 22.924], [8.302, 5.99, 23.289], [9.668, 2.5, 21.818], [7.166, 4.947, 18.762], [5.856, 2.499, 23.343], [3.048, 9.507, 23.294], [10.004, 4.375, 17.302], [9.534, 2.479, 19.706], [8.963, 4.305, 18.967], [10.418, 7.931, 19.041], [9.446, 9.325, 15.62], [9.479, 9.603, 19.652], [5.459, 7.074, 13.932], [8.605, 0.82, 19.082], [3.003, 4.254, 21.33], [3.053, 6.006, 23.284], [3.05, 2.509, 23.292], [9.67, 6.0, 21.817], [4.21, 0.61, 17.713], [3.085, 2.292, 15.759], [4.198, 7.858, 17.651], [9.666, 9.503, 21.821], [7.001, 0.746, 22.921], [7.695, 2.52, 17.856], [5.859, 6.0, 23.34], [4.42, 6.003, 21.812], [6.765, 7.865, 18.484], [0.282, 4.251, 21.532], [2.173, 4.249, 17.419], [9.043, 0.388, 17.061], [1.757, 4.254, 22.918], [4.415, 9.503, 21.819], [5.854, 9.499, 23.347], [3.003, 0.76, 21.337], [3.228, 4.198, 19.201], [4.305, 0.629, 15.605], [5.599, 9.376, 16.079], [8.706, 6.989, 12.465], [5.38, 3.08, 12.953], [10.144, 8.047, 17.093], [0.925, 2.531, 16.436], [7.145, 6.475, 14.99], [4.175, 8.792, 12.45], [1.657, 9.256, 19.22], [8.629, 7.757, 14.78], [7.223, 0.128, 12.746], [0.884, 5.969, 16.458], [2.392, 3.54, 12.245], [9.675, 6.099, 19.649], [0.602, 10.208, 14.872], [4.829, 4.076, 17.68], [5.857, 1.857, 16.12]]}, "notes_on_the_results": {"known_limit": "Where our DFT code holds a lanthanide's 4f shell in the core, it uses pslibrary's PAW files with an added f projector. That projector was set by agreement with VASP, so a repeat in VASP isn't wholly independent. "}, "run_times": ["melt and quench of 2 cells with the learned potential PET-MAD, 64 runs (162 atoms): 2,073 to 5,385 s each on 4 vCPUs (AMD EPYC, Intel Xeon).", "r²SCAN relaxation in our DFT code, 128 runs (162 atoms): 126 to 837 s each on 16 vCPUs (AMD EPYC, Intel Xeon).", "HSE06 single point in our DFT code, 4 runs (162 atoms): 454 to 574 s each on 16 vCPUs (AMD EPYC)."]}